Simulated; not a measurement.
{"formula": "Li2HPO4", "space_group": "Pmn2_1", "property": "electric field gradients and quadrupole couplings", "method": {"name": "r²SCAN", "program": "dft", "known_error": "In our tests on 74 crystals, 83 quadrupole couplings of various elements lay typically 10% from the measured ones, and within 25% four times in five, though small ones can be far off."}, "notes": ["The gradients are for atoms at rest. Vzz is the tensor's principal value of largest size. A coupling is the size of eQVzz/h, for the isotope's tabulated quadrupole moment Q (Stone, IAEA, INDC(NDS)-0833, 2021). A site's number counts its element's sites in the structure's order.", "Our tests had no ²H. Where water or a CH₃, NH₃ or NH₄ group turns, a measured coupling is an average, and can be far smaller.", "The remaining notes are on the crystal's structure and ground state.", "The gap in r²SCAN is typically 20 to 30% too narrow, by our tests."], "caution": "Some of these results are doubtful; see the notes after them.", "structure": {"cell": {"a": 6.441, "b": 5.146, "c": 4.75}, "sites": [["Li", "4b", 0.2373, 0.1652, 0], ["H", "2a", 0, 0.4939, 0.4141], ["P", "2a", 0, 0.6642, 0.9897], ["O", "2a", 0, 0.3784, 0.9152], ["O", "2a", 0, 0.6706, 0.3392], ["O", "4b", 0.1962, 0.8075, 0.9041]], "relaxed_in": "r²SCAN", "starting_structure": "a calculated one from the Alexandria database"}, "values": {"sites": {"Li": {"Vzz_1e21_V_per_m2": 0.135, "asymmetry": 0.29, "Vzz_axis": "at 80° to its shortest bond (to O)", "isotope": "7Li", "quadrupole_coupling_size_MHz": 0.131, "highest_NQR_line_MHz": 0.066}, "H": {"Vzz_1e21_V_per_m2": 3.75, "asymmetry": 0.11, "isotope": "2H", "quadrupole_coupling_size_MHz": 0.259, "highest_NQR_line_MHz": 0.201}, "P": {"Vzz_1e21_V_per_m2": 6.67, "asymmetry": 0.15}, "O1": {"Vzz_1e21_V_per_m2": 8.07, "asymmetry": 0.09, "isotope": "17O", "quadrupole_coupling_size_MHz": 5.0, "highest_NQR_line_MHz": 1.5}, "O2": {"Vzz_1e21_V_per_m2": 12.5, "asymmetry": 0.86, "isotope": "17O", "quadrupole_coupling_size_MHz": 7.76, "highest_NQR_line_MHz": 2.1}, "O3": {"Vzz_1e21_V_per_m2": 8.37, "asymmetry": 0.27, "isotope": "17O", "quadrupole_coupling_size_MHz": 5.18, "highest_NQR_line_MHz": 1.53}}}, "ground_state": {"method": "r²SCAN", "program": "dft", "energy_above_hull_meV_per_atom": 35, "magnetic_order": "none"}, "notes_on_the_results": {"notes": ["Where the asymmetry is near 1, Vzz's sign and axis say little."]}, "run_times": {"this_property": ["r²SCAN single point with electric field gradients (16 atoms, 240 k-points): 25 s on 4 vCPUs (Intel Xeon)."]}}